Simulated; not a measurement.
{"formula": "TiCu4Al", "space_group": "Cmmm", "property": "Bader charges", "method": {"name": "r²SCAN, with Bader's analysis of the density", "program": "our DFT code", "known_error": "In our tests on over 100 crystals, our DFT code's and VASP's mean charges of an element differed by 0.01 e in the median, and by about 0.3 e at most, in perchlorates, where our DFT code's match a calculation with all the electrons."}, "notes": ["Sites are numbered by element in the order of the structure's list, and are given only where an element's atoms differ by 0.05 e or more.", "A Bader charge is not an oxidation state: in a salt it's usually smaller, and in an alloy it also counts how the atoms share the space.", "Our own script averages the atoms' charges, and gives any maximum of the density on a bond between two like atoms of a non-metal or metalloid to those atoms.", "Electrons between the atoms, as in an electride, count as an atom's unless the density has a maximum there."], "structure": {"cell": {"a": 4.314, "b": 8.172, "c": 4.307}, "sites": [["Ti", "2a", 0, 0, 0], ["Cu", "4i", 0, 0.3311, 0], ["Cu", "4j", 0, 0.1742, 0.5], ["Al", "2c", 0.5, 0, 0.5]], "relaxed_in": "r²SCAN", "starting_structure": "a calculated one from the Alexandria database"}, "values": {"mean_charges_e": {"Ti": 1.38, "Cu": -0.72, "Al": 1.51}, "charges_of_unlike_sites_e": {"Cu1": -0.78, "Cu2": -0.66}, "mean_basin_volumes_Å3": {"Ti": 9.9, "Cu": 14.6, "Al": 7.8}}, "ground_state": {"method": "r²SCAN", "program": "our DFT code", "energy_above_hull_meV_per_atom": 4, "magnetic_order": "none"}, "run_times": {"this_property": ["Our DFT code, r²SCAN single point with Bader charges (6 atoms, 1,152 k-points): 22 s on 4 vCPUs (AMD EPYC)."]}}